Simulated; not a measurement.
{"formula": "Mg2GeO4", "space_group": "Pnma", "property": "quasiparticle band gap", "method": {"name": "G₀W₀ from r²SCAN, without phonons or spin–orbit coupling, but for the values that name the coupling", "program": "dft", "known_error": "In our tests on 25 oxides such as SnO₂, CaO and LaAlO₃, G₀W₀ from r²SCAN missed 12 measured band gaps by 0.4 eV on average, either way, and lay 0.3 above 13 edges of absorption."}, "notes": ["For the gap with spin–orbit coupling, each band edge is moved as the coupling moves it in r²SCAN.", "Excitons absorb light below this gap: by some tens of meV in a covalent semiconductor, by up to several tenths of an eV in an oxide, and by 1 to 4 eV where molecular ions or separate groups, such as NO₂⁻ or VO₄³⁻, hold them.", "The DFT code gives the quasiparticle levels, and our own scripts extrapolate them in plane waves and k-points and interpolate them onto a denser mesh of k-points.", "The remaining notes are on the crystal's structure and ground state.", "A real form can lie above another if it is made at high pressure or temperature. DFT can also misrank two forms, as r²SCAN puts rutile above anatase, and hcp Co above bcc."], "structure": {"cell": {"a": 10.292, "b": 6.023, "c": 4.913}, "sites": [["Mg", "4a", 0, 0, 0], ["Mg", "4c", 0.2243, 0.25, 0.4928], ["Ge", "4c", 0.4053, 0.25, 0.9356], ["O", "4c", 0.06, 0.25, 0.7292], ["O", "4c", 0.4082, 0.25, 0.2883], ["O", "8d", 0.1647, 0.521, 0.2661]], "relaxed_in": "r²SCAN", "starting_structure": "a calculated one from the Materials Project"}, "values": {"band_gap_eV": 6.85, "gap_type": "direct", "valence_top_at": "Γ", "conduction_bottom_at": "Γ", "least_direct_gap_eV": 6.85, "numerical_error_eV": 0.08, "quasiparticle_weight_at_valence_top": 0.79, "quasiparticle_weight_at_conduction_bottom": 0.85, "gap_between_the_same_states_in_r²SCAN_eV": 4.35, "gap_between_the_same_states_with_bare_exchange_eV": 14.2, "band_gap_with_spin_orbit_eV": 6.85, "least_direct_gap_with_spin_orbit_eV": 6.85}, "measured": ["Measured on Mg2GeO4 (spinel, Fd-3m): optical gap 5.1 eV (film, spectroscopic ellipsometry)."], "ground_state": {"method": "r²SCAN", "program": "dft", "energy_above_hull_meV_per_atom": 18, "band_gap_eV": 4.35, "magnetic_order": "none"}, "notes_on_the_results": {"notes": ["On 18 k-points, with the screening and the empty bands cut off at 100 eV, G₀W₀'s gap is an unconverged 6.39 eV. Extrapolating the mesh, from 8 and 18 points, changes that by −0.01 eV. Extrapolating the basis, by runs with harder PAW files and cutoffs of up to 260 eV on a coarser mesh, and by a remainder that is fitted to higher cutoffs in small cells, changes it by +0.47 eV. The numerical error is about ±0.08 eV, mostly from the basis.", "Spin–orbit coupling changes r²SCAN's gap by under 0.02 eV.", "The remaining notes are on the crystal's structure and ground state.", "The crystal lies 18 meV per atom above another structure of this formula, a measured one (COD 9010486) in space group Fd-3m."]}, "run_times": {"this_property": ["G₀W₀@r²SCAN quasiparticle energies with their ground state, 4 runs (28 atoms): from 14 s (2 k-points, 808 bands, 100 eV screening cutoff) to 2.0 min (2 k-points, 1,582 bands, 165 eV screening cutoff) on 4 vCPUs (AMD EPYC), summing to 3.5 min.", "G₀W₀@r²SCAN quasiparticle energies with their ground state, 2 runs (28 atoms): 25 s (18 k-points, 808 bands, 100 eV screening cutoff) and 65 s (2 k-points, 3,016 bands, 260 eV screening cutoff) on 16 vCPUs (AMD EPYC).", "r²SCAN single point with band energies (28 atoms, 36 k-points, bands at 7 k-points): 13 s on 4 vCPUs (AMD EPYC).", "r²SCAN+SOC single point with band energies (28 atoms, 36 k-points, with a search for the band edges over many further k-points): 20 s on 16 vCPUs (AMD EPYC).", "Together these used 44 vCPU-minutes."]}}